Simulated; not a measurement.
{"formula": "BaPd2Si", "space_group": "Cmcm", "property": "relaxed structure and formation energy", "method": {"name": "r²SCAN", "program": "dft", "known_error": "On alloys and other crystals with few anions or none in our tests, it missed measured formation enthalpies by 0.05 eV per atom and volumes by 1.5% on average. Its competing phases and elements may have used any of our builds. Put on one zero, their energies agreed within 0.13 meV per atom in nine of ten, but about one magnetic run in fifty ended in another state."}, "notes": ["A learned potential took the relaxation's first steps, and DFT finished it. No distortion of lower symmetry was looked for, except any that an order of spins or orbitals brings, so the crystal may be unstable against one.", "The hull is built from a list of measured and predicted phases of these elements, in the same method. Most of those were relaxed by a learned potential and then loosely by DFT, which in a few left the potential's cell as it was.", "In our tests the cohesive energies of 22 transition metals missed by 0.4 eV per atom on average, and a compound carries its elements' errors in proportion.", "The states at the Fermi level are averaged over about 0.1 eV.", "The formation energy is relative to bcc Ba, fcc Pd (ferromagnetic in r²SCAN, unlike the real metal; the moments lower that metal by about 10 meV per Pd atom) and diamond Si."], "caution": "Some of these results are doubtful; see the notes after them.", "structure": {"cell": {"a": 4.156, "b": 12.402, "c": 7.011}, "sites": [["Ba", "4c", 0, 0.0639, 0.25], ["Pd", "8f", 0, 0.3137, 0.0586], ["Si", "4c", 0, 0.7895, 0.25]], "relaxed_in": "r²SCAN", "before_relaxation": {"source": "a calculated one from the Open Quantum Materials Database", "space_group": "Cmcm", "cell": {"a": 4.13, "b": 12.322, "c": 7.138}, "sites": [["Ba", "4c", 0, 0.0601, 0.25], ["Pd", "8f", 0, 0.3166, 0.0598], ["Si", "4c", 0, 0.7861, 0.25]]}}, "values": {"formation_energy_eV_per_atom": -0.731, "energy_above_hull_meV_per_atom": 23, "cohesive_energy_eV_per_atom": 4.46, "band_gap_eV": 0.0, "states_at_fermi_level_per_eV_per_atom": 0.39, "unenhanced_sommerfeld_coefficient_mJ_per_K2_per_mol_of_atoms": 0.93, "density_g_per_cm3": 6.95, "volume_Å3_per_atom": 22.59, "magnetic_order": "none", "dimensions_of_bonding": 3, "is_polar": false, "nearest_neighbours_Å": {"Pd–Si": 2.49, "Ba–Pd": 3.36}, "neighbours": {"Ba": "10 Pd (4 at 3.36, 2 at 3.38 and 4 at 3.97 Å), 3 Si (1 at 3.40 and 2 at 3.49 Å) and 4 Ba (2 at 3.85 and 2 at 4.16 Å) [2 more Si at 3.95 Å]", "Pd": "3 Si (2 at 2.49 and 1 at 2.51 Å), 3 Pd (1 at 2.68 and 2 at 2.74 Å) and 5 Ba (2 at 3.36, 1 at 3.38 and 2 at 3.97 Å)", "Si": "6 Pd (4 at 2.49 and 2 at 2.51 Å) and 3 Ba (1 at 3.40 and 2 at 3.49 Å) [2 more Ba at 3.95 Å]"}, "lowest_mixture_of_other_formulas": [{"formula": "BaPd3Si", "space_group": "I4_1md", "share_of_atoms": 0.625, "formation_energy_eV_per_atom": -0.724, "structure_is_by_analogy": true}, {"formula": "BaPdSi", "space_group": "P2_13", "share_of_atoms": 0.375, "formation_energy_eV_per_atom": -0.803, "structure_is_from": "the Materials Project"}], "energy_above_that_mixture_meV_per_atom": 23}, "notes_on_the_results": {"notes": ["Another structure of this formula, one from OQMD in space group Pnma, lies 19 meV per atom below the crystal. That structure has a formation energy of −0.750 eV per atom and 23.2 Å³ per atom, and is listed with 16 atoms in its primitive cell. On its own mesh of k-points, that structure's gap is zero in r²SCAN.", "No lower state came from starting with parallel spins."]}, "run_times": {"relaxation_and_ground_state": ["The learned potential PET-MAD, first guess at the structure, which DFT may not use (8 atoms): 12 s on 4 vCPUs (AMD EPYC).", "r²SCAN single point, 5 runs (8 atoms): from 12 s (48 k-points, spin-polarised) to 29 s (480 k-points) on 4 vCPUs (Intel Xeon), summing to 1.7 min.", "r²SCAN relaxation, 2 runs (8 atoms): 17 s (480 k-points, 5 steps) and 20 s (216 k-points, 6 steps) on 16 vCPUs.", "r²SCAN single point with band energies (8 atoms, 240 k-points, bands at 208 k-points): 13 s on 16 vCPUs (Intel Xeon).", "Together these used 21 vCPU-minutes."]}}